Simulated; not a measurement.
{"formula": "NiInTaSe3", "space_group": "P2_1/m", "property": "band gap", "method": {"name": "HSE06, without phonons or spin–orbit coupling, but for the values that name the coupling", "program": "dft", "known_error": "In our tests HSE06 closed several narrow gaps, of up to 0.3 eV, and an optical one of 0.75 eV. A zero can also be false where the real crystal has a lower symmetry."}, "notes": ["The calculation keeps the crystal's symmetry, so it could miss a gap that needs orbitals or charges to order, or atoms to pair."], "caution": "The crystal's structure or ground state is in some doubt; see the notes after the results.", "structure": {"cell": {"a": 8.233, "b": 3.597, "c": 9.888, "beta": 111.49}, "sites": [["Ni", "2e", 0.0248, 0.25, 0.1117], ["In", "2e", 0.4654, 0.25, 0.7939], ["Ta", "2e", 0.9649, 0.25, 0.6844], ["Se", "2e", 0.1765, 0.25, 0.942], ["Se", "2e", 0.2649, 0.25, 0.3334], ["Se", "2e", 0.8344, 0.25, 0.3858]], "relaxed_in": "r²SCAN", "starting_structure": "a calculated one from the Alexandria database"}, "values": {"band_gap_eV": 0.0, "band_gap_with_spin_orbit_eV": 0.0}, "ground_state": {"method": "r²SCAN", "program": "dft", "energy_above_hull_meV_per_atom": 87, "band_gap_eV": 0.0, "band_gap_with_spin_orbit_eV": 0.0, "magnetic_order": "none"}, "notes_on_the_results": {"notes": ["The bands touch, cross or nearly do, so any gap is under 0.05 eV.", "The band edges aren't followed once the gap has closed, so how far the bands overlap or have crossed is unknown.", "When HSE06 is made self-consistent with spin–orbit coupling, any gap is still under 0.05 eV.", "The remaining notes are on the crystal's structure and ground state.", "The ground state's bands, in r²SCAN, touch or overlap only slightly, and that functional can close a real gap."]}, "run_times": {"this_property": ["HSE06 single point with band energies (12 atoms, 70 k-points, bands at 12 k-points): 56 s on 16 vCPUs (Intel Xeon).", "HSE06 single point (12 atoms, 70 k-points): 26 s on 16 vCPUs (AMD EPYC).", "HSE06+SOC single point with band energies (12 atoms, 70 k-points, bands at 1 k-point): 5.1 min on 32 vCPUs (Intel Xeon).", "Together these used 3.1 vCPU-hours."]}}